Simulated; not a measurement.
{"formula": "MoO3", "space_group": "Pnma", "property": "the optical frequencies, with the atoms that move in each", "method": {"name": "lattice dynamics at Γ, starting from the crystal as relaxed in PBE+U (U = 4.38 eV on Mo)", "program": "our DFT code", "run_in": "PBE+U", "as_run": ["Our DFT code calculated the vibrations at Γ by perturbation theory in PBE+U, for the relaxed crystal."], "in_general": "The harmonic frequencies at the zone centre of the primitive cell are calculated in the ground state's own method and magnetic order, for a metal or an insulator. They leave out the longitudinal shift, anharmonicity and the rest of the zone, so they can't show that a crystal is stable. Against 15 or more crystals' measurements, r²SCAN's and HSE06's highest frequency was typically 2 or 3% off, more if soft. Our DFT code gives the force constants, or VASP the forces on displaced atoms, from which our own scripts take them. The scripts impose the crystal's symmetry and the acoustic sum rule, and find the modes."}, "notes": ["Our DFT code calculated the vibrations at Γ by perturbation theory in PBE+U, for the relaxed crystal."], "caution": "Some of these results are doubtful; see the notes after them.", "values": {"lowest_optical_vibration_at_Γ_in_cm⁻¹": 15, "highest_vibration_at_Γ_without_the_longitudinal_shift_in_cm⁻¹": 1025}, "structure": {"cell": {"a": 16.737, "b": 3.692, "c": 3.928}, "sites": [["Mo", "4c", 0.0901, 0.25, 0.0707], ["O", "4c", 0.0769, 0.25, 0.5156], ["O", "4c", 0.1899, 0.25, 0.0297], ["O", "4c", 0.443, 0.25, 0.4983]], "relaxed_in": "PBE+U (U = 4.38 eV on Mo)", "starting_structure": "a measured one from the Crystallography Open Database"}, "notes_on_the_results": {"notes": ["Optical vibrations at Γ in cm⁻¹, each with the element that has the largest share of its kinetic energy: 15 (67% Mo), 17 (67% Mo), 17 (67% Mo), 68 (70% Mo), 70 (71% Mo), 96 (73% Mo), 98 (75% Mo), 108 (69% Mo), 109 (69% Mo), 177 (100% O), 182 (100% O), 194 (93% O), 199 (96% O), 216 (97% O), 219 (97% O), 226 (98% O), 230 (99% O), 252 (70% O), 255 (71% O), 265 (82% O), 266 (82% O), 320 (85% O), 321 (85% O), 322 (83% O), 323 (83% O), 336 (97% O), 337 (97% O), 348 (92% O), 349 (91% O), 416 (81% O), 443 (87% O), 444 (87% O), 449 (83% O), 517 (97% O), 517 (97% O), 607 (98% O), 607 (98% O), 740 (91% O), 744 (91% O), 745 (91% O), 747 (91% O), 987 (87% O), 1023 (85% O), 1023 (85% O), 1025 (85% O). In a polar crystal these are the transverse frequencies.", "The lowest frequency is too near zero to tell whether the crystal would distort, since for such a vibration a real one under 20 cm⁻¹ can't be told from an imaginary one.", "Each element's frequency in cm⁻¹, if one of its atoms moved in every primitive cell, all in step, with the other atoms held, as a root mean square over sites and directions: Mo 310 and O 493. That leaves out the forces between an atom and its own copies, the nearest 3.7 Å away, so an atom that moved alone could be far faster. The root mean square of all the frequencies at Γ, with the three acoustic ones as zero, is 455 cm⁻¹."], "on_the_method": {"caveats": ["The lowest frequency is too near zero to tell whether the crystal would distort, since for such a vibration a real one under 20 cm⁻¹ can't be told from an imaginary one."]}}, "run_times": {"this_calculation": ["Our DFT code, PBE+U DFPT Γ-point phonons with their ground state (16 atoms, 64 k-points): 46 s on 16 vCPUs (AMD EPYC)."]}}